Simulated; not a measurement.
{"formula": "Ba21Al40", "space_group": "P31m", "property": "optical response and colour of a metal", "method": {"name": "r²SCAN", "program": "dft", "known_error": "In our tests on 21 metals, its reflectance near 633 nm missed the measured one by 4 percentage points in the median, but by 19 to 28 in copper, TiN and AuAl₂, and in an earlier test by 38 in VN."}, "notes": ["The spectrum is that of independent particles, without local fields or spin–orbit coupling. The free electrons' damping isn't calculated, but taken as 0.1 eV. The transitions between bands are smeared by 0.1 eV, and their lifetimes, which would smooth peaks and dips, are left out.", "A reflectance is a flat surface's at normal incidence, and the colour is that of its mirror reflection in daylight. They and ε are means over polarisations. The film is free-standing and has that mean ε, and the sunlight is AM1.5G. The sphere is far smaller than the wavelength, and a value for a range is a mean over photon energy. The dip is the lowest clear local minimum from 390 to 750 nm, and its place is only rough.", "The lowest plasmon is taken as the first energy at which ε₁ rises through zero with an ε₂ under 2, or under 5 if that zero is sharp. The strongest peak of energy loss can lie far higher. Over 8 eV ε₁ often grazes zero, so the plasmon can be many eV wide, and another zero could have counted. Its energy hasn't been tested against measurement."], "values": {"unscreened_plasma_energy_of_free_electrons_eV": 1.26, "least_unscreened_plasma_energy_over_polarisations_eV": 0.76, "polarisation_of_plasmon_and_onset": "across c", "lowest_plasmon_eV": 10.79, "interband_onset_eV": null, "reflectance_percent": {"450 nm": 55, "550 nm": 54, "633 nm": 54, "650 nm": 54}, "permittivity_at_633_nm": {"ε1": 1.2, "ε2": 22}, "dip_in_reflectance": {"wavelength_nm": 580, "reflectance_percent": 54}, "interband_ε2": {"0.5 eV": 55, "0.75 eV": 50, "1 eV": 40, "1.25 eV": 30, "1.5 eV": 25, "2 eV": 21, "3 eV": 15, "5 eV": 4.1}, "colour_CIELAB": {"L*": 79, "a*": -1, "b*": -1, "C*": 1}, "sunlight_absorbed_by_an_opaque_piece_percent": 42, "daylight_through_a_10_nm_film_percent": 21, "width_of_hyperbolic_range_eV": 0.0, "absorption_of_a_small_sphere_in_water_um2_per_um3": {"400 to 700 nm": 14, "700 to 1350 nm": 5.0}, "mean_interband_ε2_from_800_to_2500_nm": 40}, "structure": {"cell": {"a": 10.588, "c": 17.35}, "sites": [["Ba", "1a", 0, 0, 0], ["Ba", "1a", 0, 0, 0.2161], ["Ba", "2b", "1/3", "2/3", 0.0012], ["Ba", "2b", "1/3", "2/3", 0.2173], ["Ba", "3c", 0.3218, 0, 0.7153], ["Ba", "3c", 0.328, 0, 0.3214], ["Ba", "3c", 0.3326, 0, 0.93], ["Ba", "3c", 0.6647, 0, 0.4299], ["Ba", "3c", 0.6717, 0, 0.642], ["Al", "1a", 0, 0, 0.4263], ["Al", "1a", 0, 0, 0.6278], ["Al", "1a", 0, 0, 0.7907], ["Al", "2b", "1/3", "2/3", 0.4207], ["Al", "2b", "1/3", "2/3", 0.6701], ["Al", "3c", 0.1979, 0, 0.5289], ["Al", "3c", 0.4905, 0, 0.1102], ["Al", "3c", 0.6654, 0, 0.2238], ["Al", "3c", 0.6718, 0, 0.9956], ["Al", "3c", 0.754, 0, 0.8455], ["Al", "6d", 0.1548, 0.3333, 0.112], ["Al", "6d", 0.1652, 0.5017, 0.5382], ["Al", "6d", 0.1865, 0.6652, 0.8111]], "relaxed_in": "r²SCAN", "starting_structure": "a measured one from the Crystallography Open Database"}, "ground_state": {"method": "r²SCAN", "program": "dft", "energy_above_hull_meV_per_atom": 0, "magnetic_order": "none"}, "notes_on_the_results": {"notes": ["The free electrons' plasma energy is 1.26 eV (1.4 across c and 0.8 along c). The plasmon is given for light polarised across c, where the crystal conducts best. That polarisation's ε₁ first rises through zero at 0.32 eV, but with an ε₂ of 81 that is too damped to count as a plasmon. The lowest zero that is sharp, or has little loss, is the plasmon at 10.79 eV.", "For light polarised across c, the ε₂ of the transitions between bands is already over 1 at 0.3 eV, the lowest energy that is looked at, so no onset is given. A clear window, in which it stays under 1 just above the plasmon, is looked for only where the plasmon lies under 5 eV.", "At 633 nm, depending on the polarisation, it reflects 53% across c and 56% along c, a contrast of 3 points.", "The absorption of a small sphere of it in water has no strong, clear peak between 0.5 and 5 eV, but rises to 113 μm² per μm³ by 5 eV. The sphere's plasmon needs ε₁ near −3.5 and a small ε₂.", "From 1.10 eV to 1.90 eV, ε₁ is negative for one polarisation and positive for another, and that is the widest of several such stretches. But to count as hyperbolic it has to be larger in size than ε₂ in both, and no such range is 0.05 eV wide. Within that stretch it comes nearest at 1.72 eV, where ε is −1.6 + 22i across c and 7.9 + 24i along c."]}, "run_times": {"this_property": ["r²SCAN single point with independent-particle optics (61 atoms, 48 k-points, 560 empty bands): 4.2 h on 32 vCPUs (AMD EPYC)."]}}